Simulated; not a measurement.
{"formula": "LiNb3O8", "space_group": "Cmcm", "property": "electric field gradients and quadrupole couplings", "method": {"name": "r²SCAN", "program": "dft", "known_error": "In our tests on 74 crystals, 83 quadrupole couplings of various elements lay typically 10% from the measured ones, and within 25% four times in five, though small ones can be far off."}, "notes": ["The gradients are for atoms at rest. Vzz is the tensor's principal value of largest size. A coupling is the size of eQVzz/h, for the isotope's tabulated quadrupole moment Q (Stone, IAEA, INDC(NDS)-0833, 2021). A site's number counts its element's sites in the structure's order.", "The remaining notes are on the crystal's structure and ground state.", "In a wide-gap oxide of Ti, V, Nb, Ta, Mo or W, the gap in r²SCAN is typically 0 to 15% below the measured edge of absorption, by our tests."], "caution": "Some of these results are doubtful; see the notes after them.", "structure": {"cell": {"a": 3.804, "b": 20.675, "c": 8.832}, "sites": [["Li", "4c", 0, 0.0139, 0.25], ["Nb", "4c", 0, 0.2596, 0.25], ["Nb", "8f", 0, 0.1274, 0.5562], ["O", "4c", 0, 0.788, 0.25], ["O", "4c", 0, 0.9208, 0.25], ["O", "8f", 0, 0.0645, 0.0746], ["O", "8f", 0, 0.2039, 0.0919], ["O", "8f", 0, 0.3469, 0.0909]], "relaxed_in": "r²SCAN", "starting_structure": "a guess, made by putting other elements into another crystal's structure, and relaxing or resizing it with learned potentials"}, "values": {"sites": {"Li": {"Vzz_1e21_V_per_m2": 0.36, "asymmetry": 0.09, "isotope": "7Li", "quadrupole_coupling_size_MHz": 0.345, "highest_NQR_line_MHz": 0.173}, "Nb1": {"Vzz_1e21_V_per_m2": 1.8, "asymmetry": 0.99, "isotope": "93Nb", "quadrupole_coupling_size_MHz": 13.9, "highest_NQR_line_MHz": 2.13}, "Nb2": {"Vzz_1e21_V_per_m2": 3.26, "asymmetry": 0.51, "Vzz_axis": "at 17° to its shortest bond (to O)", "isotope": "93Nb", "quadrupole_coupling_size_MHz": 25.3, "highest_NQR_line_MHz": 4.12}, "O1": {"Vzz_1e21_V_per_m2": 3.51, "asymmetry": 0.19, "isotope": "17O", "quadrupole_coupling_size_MHz": 2.17, "highest_NQR_line_MHz": 0.647}, "O2": {"Vzz_1e21_V_per_m2": 0.95, "asymmetry": 0.77, "isotope": "17O", "quadrupole_coupling_size_MHz": 0.587, "highest_NQR_line_MHz": 0.161}, "O3": {"Vzz_1e21_V_per_m2": -2.48, "asymmetry": 0.19, "isotope": "17O", "quadrupole_coupling_size_MHz": 1.54, "highest_NQR_line_MHz": 0.458}, "O4": {"Vzz_1e21_V_per_m2": -2.29, "asymmetry": 0.35, "isotope": "17O", "quadrupole_coupling_size_MHz": 1.42, "highest_NQR_line_MHz": 0.415}, "O5": {"Vzz_1e21_V_per_m2": 3.15, "asymmetry": 0.88, "isotope": "17O", "quadrupole_coupling_size_MHz": 1.95, "highest_NQR_line_MHz": 0.526}}}, "ground_state": {"method": "r²SCAN", "program": "dft", "energy_above_hull_meV_per_atom": 36, "magnetic_order": "none"}, "notes_on_the_results": {"notes": ["By Löwdin's projections, Nb1's d orbitals hold 3.04 electrons, and dxy + dx²−y² − (dxz + dyz)/2 − dz² is −0.01, with z along the axis of Vzz; Nb2's d orbitals hold 3.05 electrons, and dxy + dx²−y² − (dxz + dyz)/2 − dz² is −0.18, with z along the axis of Vzz. These counts move charge from anions to cations, so they compare only between sites with like neighbours, and to about 0.03 electron. A positive imbalance makes Vzz more positive, but uneven p orbitals, which aren't counted, often outweigh it.", "Where the asymmetry is near 1, Vzz's sign and axis say little.", "The remaining notes are on the crystal's structure and ground state.", "The crystal lies 36 meV per atom above another structure of this formula, a measured one (COD 9015591) in space group P2_1/c."]}, "run_times": {"this_property": ["r²SCAN single point with electric field gradients (24 atoms, 120 k-points): 8 s on 16 vCPUs (AMD EPYC).", "r²SCAN single point (24 atoms, 120 k-points): 14 s on 16 vCPUs (AMD EPYC).", "Together these used 5.9 vCPU-minutes."]}}